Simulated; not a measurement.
{"formula": "NaH3", "space_group": "C2/m", "property": "orbital make-up of the electronic states", "method": {"name": "r²SCAN+rVV10, with Löwdin's projections of the states", "program": "our DFT code", "known_error": "In our tests on 61 crystals, our DFT code and VASP agreed within 0.05 eV on a centre and 1 point on a share nine times in ten, but another choice of orbitals often changes a share by 10 to 60% of itself, and typically moves a centre by 0.1 eV, or by 0.3 for an early metal's d and 0.7 for a metal's p."}, "notes": ["Our DFT code projects the states on free atoms' orbitals, made orthogonal by Löwdin's method, and our own script averages over energy, so counts and shares are approximate.", "A shell's centre is the mean energy of the middle 80% of its filled states, over all its element's atoms, and its marks are the means around their 10% and 90% points. Its count includes its share of the bonds, so a formally empty shell has one too.", "Energies are from the valence-band top, and states are counted down to −12 eV. A shell may have gaps between its marks, so its centre is a mean and needn't be a level. Weight in a distant band can pull a mark far out, and the centre too.", "The shares of the highest filled and the lowest empty state are means over any states that are degenerate with them. Those within 0.3 eV can differ, since a flatter band nearby can outweigh that state.", "The remaining notes are on the crystal's structure and ground state.", "The gap in r²SCAN+rVV10 is typically 20 to 30% too narrow, by our tests."], "caution": "Some of these results are doubtful; see the notes after them.", "values": {"filled_shells": {"H 1s": {"electrons_per_atom": 1.2, "centre_eV": -4.42, "lower_mark_eV": -7.4, "upper_mark_eV": -0.6}}, "shares_within_0.3_eV_of_the_valence_band_top_percent": {"H 1s": 97, "the rest": 3}, "shares_within_0.3_eV_of_the_conduction_band_bottom_percent": {"H 1s": 40, "the rest": 60}, "shares_of_the_highest_filled_state_percent": {"H 1s": 98, "the rest": 2}, "shares_of_the_lowest_empty_state_percent": {"H 1s": 39, "the rest": 61}}, "structure": {"cell": {"a": 4.526, "b": 4.547, "c": 5.31, "beta": 103.24}, "sites": [["Na", "2a", 0, 0, 0], ["H", "2b", 0, 0.5, 0], ["H", "4i", 0.0825, 0, 0.5335]], "relaxed_in": "r²SCAN+rVV10", "starting_structure": "a calculated one from the Alexandria database"}, "ground_state": {"method": "r²SCAN+rVV10", "program": "our DFT code", "energy_above_hull_meV_per_atom": 68, "magnetic_order": "none"}, "notes_on_the_results": {"notes": ["The rest of the states lies in shells that aren't named, such as most elements' outer s, or in no orbital, as between the atoms. At the conduction-band bottom it is so large that the named shells are a poor description. Most metals' empty p shells aren't projected on, so their neighbours' counts and shares take in part of that weight.", "The remaining notes are on the crystal's structure and ground state.", "The crystal's relaxation began in space group P2_1/m with 8 atoms in the primitive cell, and ended within 0.03 Å of the higher symmetry of space group C2/m."]}, "run_times": {"this_property": ["Our DFT code, r²SCAN+rVV10 single point with density of states (4 atoms, 320 k-points, 3,564-point k-mesh for the density of states): 5 s on 16 vCPUs (Intel Xeon)."]}}